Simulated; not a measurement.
{"formula": "NaPu2F6", "space_group": "I4/mmm", "property": "relaxed structure and formation energy", "method": {"name": "r²SCAN+U (U = 1 eV on Pu)", "program": "dft", "known_error": "On 18 oxides and halides of Np and Pu in our tests, each left out of the fit of its elements' energies, it missed measured formation enthalpies by 0.04 eV per atom on average, but, partly against estimated enthalpies, it put some halides 0.05 to 0.27 too low."}, "notes": ["A learned potential took the relaxation's first steps, and DFT finished it. No distortion of lower symmetry was looked for, except any that an order of spins or orbitals brings, so the crystal may be unstable against one.", "The values with spin–orbit coupling rest on a further run, with no atom moved and the spins started along c. All the others leave it out.", "The hull is built from a list of measured and predicted phases of these elements, in the same method. Most of those were relaxed by a learned potential and then loosely by DFT, which in a few left the potential's cell as it was.", "The energies of the metals with a U, and of O₂, F₂ and Cl₂, each have a shift that is fitted to measured formation enthalpies.", "The density takes Pu's mass number as 244.", "The states at the Fermi level are averaged over about 0.1 eV.", "A label such as F1 counts that element's sites, in the structure's order.", "The formation energy is relative to bcc Na, Pu's fitted energy and F₂'s fitted energy.", "Our list of phases has no other structure of this formula, so none was compared.", "The moments on plutonium are the spins alone, without the orbital moment, which opposes the spin and is usually as large or larger. The real moments on plutonium, and their order, may be quite different, and in many such metals they vanish. With five 5f electrons plutonium's real moment is about 1 μB at most, and with six it is zero, so a larger spin here doesn't mean a larger real moment.", "Plutonium has no stable isotope, so this crystal is radioactive.", "The formation energy isn't corrected for spin–orbit coupling.", "r²SCAN+U can choose the wrong magnetic order, or give one to a crystal that really has none."], "caution": "Some of these results are doubtful; see the notes after them.", "values": {"formation_energy_eV_per_atom": -3.754, "energy_above_hull_meV_per_atom": 37, "band_gap_eV": 0.0, "states_at_fermi_level_per_eV_per_atom": 0.63, "unenhanced_sommerfeld_coefficient_mJ_per_K2_per_mol_of_atoms": 1.49, "density_g_per_cm3": 7.48, "volume_Å3_per_atom": 15.43, "magnetic_order": "antiferromagnetic", "kind_of_order_is_decided_in_this_method": false, "net_moment_μB_per_formula_unit": 0.0, "band_gap_with_spin_orbit_eV": 0.0, "states_at_fermi_level_with_spin_orbit_per_eV_per_atom": 0.77, "dimensions_of_bonding": 3, "is_polar": false, "nearest_neighbours_Å": {"Pu–F": 2.38, "Na–F": 2.47}, "neighbours": {"Na": "8 F at 2.47 Å [NaF₈ cube]", "Pu": "8 F (4 at 2.38 and 4 at 2.56 Å) [PuF₈ cube]", "F1": "4 Pu at 2.56 Å", "F2": "2 Pu at 2.38 Å and 2 Na at 2.47 Å"}, "shortest_distances_of_other_pairs_Å": {"Na–Pu": 3.92}, "lowest_mixture_of_other_formulas": [{"formula": "PuF3", "space_group": "P6_3cm", "share_of_atoms": 0.741, "formation_energy_eV_per_atom": -4.229, "structure_is_by_analogy": true}, {"formula": "NaF", "space_group": "Fm-3m", "share_of_atoms": 0.222, "formation_energy_eV_per_atom": -2.962, "structure_is_from": "the Materials Project"}, {"formula": "Pu", "share_of_atoms": 0.037}], "energy_above_that_mixture_meV_per_atom": 37}, "structure": {"cell": {"a": 4.038, "c": 17.027}, "sites": [["Na", "2a", 0, 0, 0], ["Pu", "4e", 0, 0, 0.3422], ["F", "4d", 0, 0.5, 0.25], ["F", "8g", 0, 0.5, 0.0837]], "relaxed_in": "r²SCAN+U (U = 1 eV on Pu)", "before_relaxation": {"source": "a calculated one from the Alexandria database", "space_group": "I4/mmm", "cell": {"a": 4.054, "c": 17.29}, "sites": [["Na", "2a", 0, 0, 0], ["Pu", "4e", 0, 0, 0.3416], ["F", "4d", 0, 0.5, 0.25], ["F", "8g", 0, 0.5, 0.0851]]}}, "notes_on_the_results": {"notes": ["Through its 8 F, Na shares edges with 4 Na and 8 Pu. Through its 8 F, Pu shares edges with 4 Na and 8 Pu.", "The relaxed crystal is itself among the listed phases, one from Alexandria.", "The lowest calculated mixture of competing phases rests on the fitted energy of Pu, with which that metal's compounds can be off by 1 eV for each of its atoms. Alloys and other metal-rich compounds of Pu are left out in r²SCAN+U, and one of them might lower the mixture.", "The magnetic order is undecided, since the lowest states are too close to rank with confidence.", "An order of the f orbitals strains the crystal by up to 0.7% and shifts atoms by up to 0.02 Å, which is averaged out in the structure that is given. Before that averaging, Pu has 8 F at 2.38 to 2.58 Å.", "Occupations of the f shells' natural orbitals, out of 1 for each spin, with U = 1 eV on Pu: Pu, majority 1.00 × 2, 0.99 × 3, 0.50, 0.04 and minority 0.03, 0.01 × 6. These 5f orbitals are found without spin–orbit coupling, which would mix them, so the real states are combinations of them.", "The electrons with a U may settle in several states, and this is the lowest that a search found in this cell. The orbitals with a U have less symmetry than the starting structure, and the atoms were free to follow.", "The crystal comes out as a metal with its U, which suits insulators: a U favours moments, and an order of charges or orbitals that would open a gap can be missed."]}, "run_times": {"relaxation_and_ground_state": ["The learned potential PET-OMat, first guess at the structure, which DFT may not use (9 atoms): 7 s on 4 vCPUs (Intel Xeon).", "r²SCAN+U single point, 12 runs (spin-polarised): from 21 s (9 atoms, 64 k-points) to 72 s (9 atoms, 288 k-points, light settings) on 4 vCPUs (Intel Xeon), summing to 8.0 min.", "r²SCAN+U single point, 9 runs (spin-polarised, light settings): from 8 s to 76 s (both of those: 18 atoms, 100 k-points) on 16 vCPUs, summing to 4.2 min.", "r²SCAN+U search for the lowest filling of the orbitals, 3 runs (spin-polarised, light settings): from 47 s (18 atoms, 12 k-points) to 95 s (9 atoms, 25 k-points) on 4 vCPUs (Intel Xeon), summing to 3.2 min.", "r²SCAN+U relaxation, 5 runs (spin-polarised): from 32 s (9 atoms, 576 k-points, 2 steps) to 2.9 min (18 atoms, 288 k-points, 4 steps) on 16 vCPUs, summing to 5.9 min.", "r²SCAN+U single point with band energies (18 atoms, 288 k-points, bands at 184 k-points, spin-polarised): 71 s on 16 vCPUs (AMD EPYC).", "r²SCAN+U single point with density of states (18 atoms, 96 k-points, 768-point k-mesh for the density of states, spin-polarised): 40 s on 16 vCPUs (AMD EPYC).", "r²SCAN+U+SOC single point with density of states (18 atoms, 96 k-points, 768-point k-mesh for the density of states): 17 min on 16 vCPUs (Intel Xeon).", "Together these used 8.5 vCPU-hours."]}}